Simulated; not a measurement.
{"formula": "Ba3O2Cl2", "space_group": "C2/m", "property": "relaxed structure and formation energy", "method": {"name": "r²SCAN+rVV10", "program": "dft"}, "notes": ["A learned potential took the relaxation's first steps, and DFT finished it. No distortion of lower symmetry was looked for, except any that an order of spins or orbitals brings, so the crystal may be unstable against one.", "The hull is built from a list of measured and predicted phases of these elements, in the same method. Most of those were relaxed by a learned potential and then loosely by DFT, which in a few left the potential's cell as it was.", "A label such as Ba1 counts that element's sites, in the structure's order.", "The formation energy is relative to bcc Ba, O₂ molecules and Cl₂ molecules.", "The gap in r²SCAN+rVV10 is typically 20 to 30% too narrow, by our tests."], "values": {"formation_energy_eV_per_atom": -2.888, "energy_above_hull_meV_per_atom": 59, "cohesive_energy_eV_per_atom": 5.03, "band_gap_eV": 2.9, "gap_is_direct": false, "least_direct_gap_eV": 3.32, "density_g_per_cm3": 4.09, "volume_Å3_per_atom": 29.86, "magnetic_order": "none", "dimensions_of_bonding": 3, "is_polar": false, "nearest_neighbours_Å": {"Ba–O": 2.51, "Ba–Cl": 3.15}, "neighbours": {"Ba1": "2 O at 2.51 Å (180° apart) and 4 Cl at 3.15 Å [BaO₂Cl₄ octahedron, angles 83 to 97°]", "Ba2": "3 O (2 at 2.52 and 1 at 2.55 Å) and 3 Cl (1 at 3.25 and 2 at 3.48 Å) [BaO₃Cl₃ octahedron, uneven bonds, angles 75 to 114°]", "O": "4 Ba (1 at 2.51, 2 at 2.52 and 1 at 2.55 Å)", "Cl": "5 Ba (2 at 3.15, 1 at 3.25 and 2 at 3.48 Å)"}, "shortest_distances_of_other_pairs_Å": {"Ba–Ba": 3.83}, "lowest_mixture_of_other_formulas": [{"formula": "Ba2OCl2", "space_group": "Ibam", "share_of_atoms": 0.714, "formation_energy_eV_per_atom": -2.994, "structure_is_by_analogy": true}, {"formula": "BaO", "space_group": "Fm-3m", "share_of_atoms": 0.286, "formation_energy_eV_per_atom": -2.831, "structure_is_from": "the Materials Project"}], "energy_above_that_mixture_meV_per_atom": 59}, "structure": {"cell": {"a": 14.174, "b": 4.236, "c": 7.463, "beta": 111.08}, "sites": [["Ba", "2a", 0, 0, 0], ["Ba", "4i", 0.3025, 0, 0.2283], ["O", "4i", 0.1539, 0, 0.9086], ["Cl", "4i", 0.3739, 0, 0.6942]], "relaxed_in": "r²SCAN+rVV10", "before_relaxation": {"source": "a calculated one from the Alexandria database", "space_group": "C2/m", "cell": {"a": 14.572, "b": 4.327, "c": 7.557, "beta": 111.36}, "sites": [["Ba", "2a", 0, 0, 0], ["Ba", "4i", 0.3023, 0, 0.2259], ["O", "4i", 0.1537, 0, 0.9084], ["Cl", "4i", 0.3768, 0, 0.6957]]}}, "notes_on_the_results": {"notes": ["Through its 2 O and 4 Cl, Ba1 shares faces with 2 Ba, edges with 2 Ba, and corners with 12 Ba (Ba–O/Cl–Ba 118 to 131°). Through its 3 O and 3 Cl, Ba2 shares a face with 1 Ba, edges with 6 Ba, and corners with 6 Ba (Ba–O/Cl–Ba 118 to 131°).", "Another structure of this formula, one from the Materials Project in space group P2_1/c, lies 1 meV per atom above the crystal, which counts as a tie, and its volume is about 5% smaller.", "The relaxed crystal is itself among the listed phases, one from Alexandria.", "No moments survive from a start with parallel spins.", "The band gap is indirect, from a point near k = (0, 0.52, 0) to Γ. The least direct gap lies at Γ. Here k is in the reciprocal axes of the conventional cell."], "on_the_method": {"known_error": "On compounds with a large volume per atom in our tests, it missed measured formation enthalpies by 0.06 eV per atom and volumes by 1.7% on average. Its competing phases and elements may have used any of our builds. Put on one zero, their energies agreed within 0.13 meV per atom in nine of ten, but about one magnetic run in fifty ended in another state."}}, "run_times": {"relaxation_and_ground_state": ["The learned potential PET-MAD, first guess at the structure, which DFT may not use (7 atoms): 9 s on 4 vCPUs (Intel Xeon).", "r²SCAN+rVV10 single point, 2 runs (7 atoms): 13 s (200 k-points) and 16 s (48 k-points, spin-polarised) on 4 vCPUs (Intel Xeon).", "r²SCAN+rVV10 relaxation (7 atoms, 48 k-points, 5 steps): 17 s on 4 vCPUs (Intel Xeon).", "r²SCAN+rVV10 single point with band energies (7 atoms, 48 k-points, bands at 109 k-points): 8 s on 16 vCPUs (Intel Xeon).", "r²SCAN+rVV10 single point with band energies (7 atoms, 48 k-points, bands at 45 k-points): 12 s on 4 vCPUs (Intel Xeon).", "Together these used 6.6 vCPU-minutes."]}}